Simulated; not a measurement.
{"formula": "K2Co(SeO3)2", "space_group": "C2/m", "property": "refractive index and optical absorption", "method": {"name": "r²SCAN+U by independent particles, moved to HSE06's gap, without excitons, local fields, phonons or spin–orbit coupling", "program": "dft", "known_error": "We have no test on magnets, and in our tests on 54 other crystals with direct gaps over 1.2 eV, it missed the refractive index measured below the gap by 3% on average."}, "notes": ["In a magnet one shift for all transitions is crude, and those within an ion's own shell, which colour many such crystals, are missing.", "The onsets share the error of HSE06's gap. In our tests on 44 magnetic insulators of 3d metals, HSE06 missed the measured gap, mostly an edge of absorption, by 0.7 eV on average, and was usually too wide.", "The remaining notes are on the crystal's structure and ground state.", "In our tests on oxides, the gap in r²SCAN with a U missed measured ones by 0.5 eV on average, and was about as often too wide as too narrow.", "r²SCAN+U can choose the wrong magnetic order, or give one to a crystal that really has none."], "caution": "Some of these results are doubtful; see the notes after them.", "values": {"refractive_index_at_long_wavelengths": 1.79, "electronic_permittivity": 3.21, "refractive_index_at_589_nm": 1.82, "refractive_index_at_589_nm_by_polarisation": {"perpendicular to the ab plane": 1.7, "at 6° from a": 1.87, "nearly perpendicular to the ac plane": 1.88}, "birefringence_at_long_wavelengths": 0.166, "birefringence_at_589_nm": 0.18, "abbe_number": 41, "onset_of_direct_absorption_at_1_per_μm_eV": 5.66, "onset_above_band_gap_eV": 0.8, "onset_of_direct_absorption_at_10_per_μm_eV": 5.89, "direct_absorption_at_589_nm_per_μm": 0, "efficiency_of_an_ideal_solar_cell_0.5_μm_thick_by_direct_absorption_percent": 0.0}, "structure": {"cell": {"a": 9.587, "b": 5.515, "c": 6.942, "beta": 117.13}, "sites": [["K", "4i", 0.1939, 0, 0.5824], ["Co", "2a", 0, 0, 0], ["Se", "4i", 0.3696, 0, 0.107], ["O", "4i", 0.2496, 0, 0.2266], ["O", "8j", 0.0104, 0.2579, 0.7785]], "relaxed_in": "r²SCAN+U (U = 2.3 eV on Co)", "starting_structure": "a calculated one from the Materials Project"}, "ground_state": {"method": "r²SCAN+U", "program": "dft", "energy_above_hull_meV_per_atom": 0, "magnetic_order": "antiferromagnetic"}, "notes_on_the_results": {"notes": ["Every transition is moved up by 1.11 eV, which makes the least direct gap 4.86 eV, as in HSE06. That is also its band gap.", "The transition across r²SCAN+U's least direct gap is forbidden or nearly so: its Kane energy 2|p|²/m is under 0.01 eV. The first transition at that point whose mean Kane energy is 1 eV or more lies 1.97 eV higher.", "Direct absorption that is under 1 per μm, but can still matter in a thick piece, begins at the least direct gap of 4.86 eV.", "Some polarisation reaches 1 per μm at 4.94 eV, but from 4.98 to 5.60 eV none does, and only at 5.79 eV do they all. The first polarisation lies at 32° from a and the last at 37° from c, 81° apart. In between, the strongest absorption falls back to 0.27 per μm, at 5.42 eV.", "Up to 12 eV, the mean ε₂, smoothed, has peaks of 3.7 at 7.0 eV, 3.6 at 8.1 eV, 3.6 at 9.1 eV and 3.6 at 11.0 eV.", "A weaker band lies below the main absorption, and the onset at 1 per μm may be either's.", "The remaining notes are on the crystal's structure and ground state.", "The crystal's structure is within 0.1 Å of space group R-3m."]}, "run_times": {"this_property": ["HSE06 single point with band energies (22 atoms, 18 k-points, bands at 7 k-points, spin-polarised): 86 s on 16 vCPUs (AMD EPYC).", "r²SCAN+U single point with independent-particle optics, 2 runs (22 atoms, 160 k-points, spin-polarised): 3.1 min (1 k-point for the optics, 50 empty bands) and 48 min (79 empty bands) on 16 vCPUs (AMD EPYC).", "Together these used 14 vCPU-hours."]}}